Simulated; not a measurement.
{"series": "Core levels of the products of the adsorption of compounds of Ga on bare β-Ga₂O₃(010)", "what_changes": "the ligands", "about": "These values are gathered from the members' own records, and the series may have further members that aren't given here. A pair of members is compared in the methods that have both. The methods disagree on it if two put it in opposite orders, each by more than any stated margin, and it's otherwise too close to tell if one is within that margin. Signs are counted likewise. A percentage is null where the mean size is within the margin. Agreement between methods doesn't show that they're right.", "quantities": [{"quantity": "Ga 2p3/2 binding energy from the clean face's vacuum level, in eV", "methods_and_checks": ["Plane-wave PAW DFT in VASP 6.6.1, as the difference of total energies with and without a core hole, corrected on a surface for the hole's periodic images. Each functional takes the same structure, which r²SCAN+rVV10 in our DFT code relaxed, mostly from a learned potential's proposal. Each element's binding energies are tied to one measured line, so the functionals' agreement on their size shows little, and it's their changes between members that test them. The runs have a frozen core, and on our test molecules r²SCAN's 2p shifts of Al, Si, P and S were on average 6 to 7% larger than all-electron PySCF's, by up to 0.6 eV, and some metals' were off by as large a share or more. A small shift whose initial- and final-state parts nearly cancel can be off by a larger one. A member with unlike atoms of an element gives the sort that its note names. Unless the quantity names an element, that atom can be of another element from one member to the next, as the one that binds comes first. Outside metals each face has its own zero, its vacuum level, so a change of binding energy between faces includes that of their potentials, and spectra wouldn't show it as it stands. Members can differ in their site and coverage, and their own records have the known errors."], "members": [{"member": "GaMe3", "note": "2p3/2 of Ga in C2H6Ga, bonded to 2 C, and to 2 O of the surface; its sort is unchecked against measurements", "r²SCAN": 1122.91, "HSE06": 1122.94, "PBEsol": 1122.77}, {"member": "GaEt3", "note": "2p3/2 of Ga in C4H10Ga, bonded to 2 C, and to 2 O of the surface; its sort is unchecked against measurements", "r²SCAN": 1122.88, "HSE06": 1122.91, "PBEsol": 1122.73}], "agreement": {"margin": 0.1, "all methods": {"on_each_member's_sign": {"agree": 2, "disagree": 0}, "on_each_pair's_order": {"agree": 0, "disagree": 0, "too_close_to_tell": 1}}, "HSE06 against r²SCAN": {"on_each_member's_sign": {"agree": 2, "disagree": 0}, "on_each_pair's_order": {"agree": 0, "disagree": 0, "too_close_to_tell": 1}, "mean_difference": 0.03, "mean_absolute_difference_as_percent_of_the_mean_size": 0.0, "mean_absolute_difference_in_changes_between_members_as_percent_of_their_mean_size": null}, "PBEsol against r²SCAN": {"on_each_member's_sign": {"agree": 2, "disagree": 0}, "on_each_pair's_order": {"agree": 0, "disagree": 0, "too_close_to_tell": 1}, "mean_difference": -0.145, "mean_absolute_difference_as_percent_of_the_mean_size": 0.0, "mean_absolute_difference_in_changes_between_members_as_percent_of_their_mean_size": null}}}, {"quantity": "shift of the named atom's line from the free molecule's, in eV", "methods_and_checks": ["Plane-wave PAW DFT in VASP 6.6.1, as the difference of total energies with and without a core hole, corrected on a surface for the hole's periodic images. Each functional takes the same structure, which r²SCAN+rVV10 in our DFT code relaxed, mostly from a learned potential's proposal. Each element's binding energies are tied to one measured line, so the functionals' agreement on their size shows little, and it's their changes between members that test them. The runs have a frozen core, and on our test molecules r²SCAN's 2p shifts of Al, Si, P and S were on average 6 to 7% larger than all-electron PySCF's, by up to 0.6 eV, and some metals' were off by as large a share or more. A small shift whose initial- and final-state parts nearly cancel can be off by a larger one. A member with unlike atoms of an element gives the sort that its note names. Unless the quantity names an element, that atom can be of another element from one member to the next, as the one that binds comes first. Outside metals each face has its own zero, its vacuum level, so a change of binding energy between faces includes that of their potentials, and spectra wouldn't show it as it stands. Members can differ in their site and coverage, and their own records have the known errors."], "members": [{"member": "GaMe3", "note": "2p3/2 of Ga in C2H6Ga, bonded to 2 C, and to 2 O of the surface; counted from free GaMe3's Ga bonded to 3 C; its sort is unchecked against measurements", "r²SCAN": -0.25, "HSE06": -0.22, "PBEsol": -0.3}, {"member": "GaEt3", "note": "2p3/2 of Ga in C4H10Ga, bonded to 2 C, and to 2 O of the surface; counted from free GaEt3's Ga bonded to 3 C; its sort is unchecked against measurements", "r²SCAN": 0.12, "HSE06": 0.14, "PBEsol": 0.07}], "agreement": {"margin": 0.1, "all methods": {"on_each_member's_sign": {"agree": 1, "disagree": 0, "too_close_to_tell": 1}, "on_each_pair's_order": {"agree": 1, "disagree": 0}}, "HSE06 against r²SCAN": {"on_each_member's_sign": {"agree": 2, "disagree": 0}, "on_each_pair's_order": {"agree": 1, "disagree": 0}, "mean_difference": 0.025, "mean_absolute_difference_as_percent_of_the_mean_size": 13.5, "mean_absolute_difference_in_changes_between_members_as_percent_of_their_mean_size": 2.7}, "PBEsol against r²SCAN": {"on_each_member's_sign": {"agree": 1, "disagree": 0, "too_close_to_tell": 1}, "on_each_pair's_order": {"agree": 1, "disagree": 0}, "mean_difference": -0.05, "mean_absolute_difference_as_percent_of_the_mean_size": 27.0, "mean_absolute_difference_in_changes_between_members_as_percent_of_their_mean_size": 0.0}}}, {"quantity": "C 1s binding energy from the clean face's vacuum level, in eV", "methods_and_checks": ["Plane-wave PAW DFT in VASP 6.6.1, as the difference of total energies with and without a core hole, corrected on a surface for the hole's periodic images. Each functional takes the same structure, which r²SCAN+rVV10 in our DFT code relaxed, mostly from a learned potential's proposal. Each element's binding energies are tied to one measured line, so the functionals' agreement on their size shows little, and it's their changes between members that test them. The runs have a frozen core, and on our test molecules r²SCAN's 2p shifts of Al, Si, P and S were on average 6 to 7% larger than all-electron PySCF's, by up to 0.6 eV, and some metals' were off by as large a share or more. A small shift whose initial- and final-state parts nearly cancel can be off by a larger one. A member with unlike atoms of an element gives the sort that its note names. Unless the quantity names an element, that atom can be of another element from one member to the next, as the one that binds comes first. Outside metals each face has its own zero, its vacuum level, so a change of binding energy between faces includes that of their potentials, and spectra wouldn't show it as it stands. Members can differ in their site and coverage, and their own records have the known errors."], "members": [{"member": "GaMe3", "note": "1s of C in CH3, bonded to 3 H, and to Ga of the surface; its sort is unchecked against measurements", "r²SCAN": 289.16, "HSE06": 289.16, "PBEsol": 289.24}, {"member": "GaEt3", "note": "1s of C in C2H5, bonded to 2 H and C, and to Ga of the surface; its sort is unchecked against measurements", "r²SCAN": 289.39, "HSE06": 289.39, "PBEsol": 289.5}], "agreement": {"margin": 0.1, "all methods": {"on_each_member's_sign": {"agree": 2, "disagree": 0}, "on_each_pair's_order": {"agree": 1, "disagree": 0}}, "HSE06 against r²SCAN": {"on_each_member's_sign": {"agree": 2, "disagree": 0}, "on_each_pair's_order": {"agree": 1, "disagree": 0}, "mean_difference": 0.0, "mean_absolute_difference_as_percent_of_the_mean_size": 0.0, "mean_absolute_difference_in_changes_between_members_as_percent_of_their_mean_size": 0.0}, "PBEsol against r²SCAN": {"on_each_member's_sign": {"agree": 2, "disagree": 0}, "on_each_pair's_order": {"agree": 1, "disagree": 0}, "mean_difference": 0.095, "mean_absolute_difference_as_percent_of_the_mean_size": 0.0, "mean_absolute_difference_in_changes_between_members_as_percent_of_their_mean_size": 13.0}}}, {"quantity": "shift from the substrate's own line, of a surface atom that the species has changed, in eV", "methods_and_checks": ["Plane-wave PAW DFT in VASP 6.6.1, as the difference of total energies with and without a core hole, corrected on a surface for the hole's periodic images. Each functional takes the same structure, which r²SCAN+rVV10 in our DFT code relaxed, mostly from a learned potential's proposal. Each element's binding energies are tied to one measured line, so the functionals' agreement on their size shows little, and it's their changes between members that test them. The runs have a frozen core, and on our test molecules r²SCAN's 2p shifts of Al, Si, P and S were on average 6 to 7% larger than all-electron PySCF's, by up to 0.6 eV, and some metals' were off by as large a share or more. A small shift whose initial- and final-state parts nearly cancel can be off by a larger one. A member with unlike atoms of an element gives the sort that its note names. Unless the quantity names an element, that atom can be of another element from one member to the next, as the one that binds comes first. Outside metals each face has its own zero, its vacuum level, so a change of binding energy between faces includes that of their potentials, and spectra wouldn't show it as it stands. Members can differ in their site and coverage, and their own records have the known errors."], "members": [{"member": "GaMe3", "note": "2p3/2 of surface Ga bonded to 3 O, and to C of the species; its sort is unchecked against measurements", "r²SCAN": -0.47, "HSE06": -0.53, "PBEsol": -0.38}, {"member": "GaEt3", "note": "2p3/2 of surface Ga bonded to 3 O, and to C of the species; its sort is unchecked against measurements", "r²SCAN": -0.47, "HSE06": -0.53, "PBEsol": -0.39}], "agreement": {"margin": 0.1, "all methods": {"on_each_member's_sign": {"agree": 2, "disagree": 0}, "on_each_pair's_order": {"agree": 0, "disagree": 0, "too_close_to_tell": 1}}, "HSE06 against r²SCAN": {"on_each_member's_sign": {"agree": 2, "disagree": 0}, "on_each_pair's_order": {"agree": 0, "disagree": 0, "too_close_to_tell": 1}, "mean_difference": -0.06, "mean_absolute_difference_as_percent_of_the_mean_size": 12.8, "mean_absolute_difference_in_changes_between_members_as_percent_of_their_mean_size": null}, "PBEsol against r²SCAN": {"on_each_member's_sign": {"agree": 2, "disagree": 0}, "on_each_pair's_order": {"agree": 0, "disagree": 0, "too_close_to_tell": 1}, "mean_difference": 0.085, "mean_absolute_difference_as_percent_of_the_mean_size": 18.1, "mean_absolute_difference_in_changes_between_members_as_percent_of_their_mean_size": null}}}]}